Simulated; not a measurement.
{"formula": "BaCrS2", "space_group": "P4/nmm", "property": "surface energy and work function", "of": {"face": "(0 0 1)", "termination": "S, with Ba at 0.34 Å beneath it as cut"}, "method": {"name": "r²SCAN on a slab", "program": "dft", "known_error": "In our r²SCAN tests on four faces of Fe and Ni, work functions were 0.25 to 1.0 eV too low, and Fe's mean surface energy matched measurement; other magnets' are untested."}, "notes": ["The slab was started in the crystal's magnetic order, and no other was tried at the face.", "The surface stress is rough: in our test on one face of a metal, it went from 0.8 to 1.9 N/m with the mesh and the thickness.", "The moments are sizes, for each element's outermost atoms, however deep those lie. Each is within a sphere whose radius is about 0.4 of its atom's shortest bond, so a change in that bond at the face changes the value by that alone.", "The cut breaks 9.4 Ba–S (3.11 Å) bonds per nm², for the two new faces together.", "The slab is bare and stoichiometric. A learned potential (PET-OMat) chose its cut and starting positions, from which r²SCAN relaxed it. A reconstruction may have been missed, and no other thickness was tried.", "The remaining notes are on the crystal's structure and ground state.", "r²SCAN can give a metal moments that are too large, or that the real one lacks, and can choose the wrong order.", "r²SCAN puts the magnetic metals Cr, Fe and Co too low in energy beside many of their compounds, so this crystal's energy above the hull may be too high."], "caution": "Some of these results are doubtful; see the notes after them.", "values": {"surface_energy_J_per_m2": 0.39, "work_function_eV": 3.07, "tensile_surface_stress_averaged_over_directions_N_per_m": 0.8, "outer_atoms_move_out_from_slab_middle_A": {"S": -0.01}, "moment_within_spheres_of_topmost_atoms_μB": {"Cr": 3.28}, "their_moment_within_spheres_in_the_crystal_μB": {"Cr": 3.31}}, "structure": {"origin_choice": 2, "cell": {"a": 4.615, "c": 9.147}, "sites": [["Ba", "2c", 0.25, 0.25, 0.3114], ["Cr", "2c", 0.25, 0.25, 0.9158], ["S", "2a", 0.75, 0.25, 0], ["S", "2c", 0.25, 0.25, 0.6512]], "relaxed_in": "r²SCAN", "starting_structure": "a measured one from the Crystallography Open Database", "slab": {"atoms": 16, "thickness_A": 18.3, "surface_cell": {"a": 4.62, "b": 4.62, "gamma": 90.0}}}, "ground_state": {"method": "r²SCAN", "program": "dft", "energy_above_hull_meV_per_atom": 14, "magnetic_order": "antiferromagnetic", "kind_of_order_is_decided_in_this_method": false}, "notes_on_the_results": {"notes": ["The atoms of so soft a crystal can stay where the learned potential left them, with forces under the limit, so the outer atoms' moves are unsure.", "The remaining notes are on the crystal's structure and ground state.", "The crystal's relaxation began in space group Pmmn with 8 atoms in the primitive cell, and ended within 0.03 Å of the higher symmetry of space group P4/nmm.", "The magnetic order is undecided, since the lowest states are too close to rank with confidence.", "The Cr ions lie on a symmetry axis and, by a rough count from the net moment, may have their d level partly filled, and no run started from a Jahn–Teller distortion that alternates from ion to ion. So r²SCAN could have missed a gap that needs such a distortion, or an order of the orbitals or charges.", "The ground state's bands, in r²SCAN, touch or overlap only slightly, and that functional can close a real gap."]}, "run_times": {"this_property": ["The learned potential PET-OMat, first guess at the structure, which DFT may not use (16 atoms): 11 s on 4 vCPUs (AMD EPYC).", "The learned potential PET-OMat, screening and relaxations of candidate slabs, 3 runs (at most 96 atoms): from 34 s (1 face) to 4.1 min (13 faces) on 16 vCPUs (AMD EPYC), summing to 5.7 min.", "r²SCAN relaxation in a fixed cell, 3 runs (spin-polarised, cell with vacuum): from 19 s (16 atoms, 64 k-points, 4 steps) to 2.7 min (48 atoms, 16 k-points, 6 steps) on 16 vCPUs, summing to 5.7 min.", "r²SCAN single point, 6 runs (spin-polarised): from 27 s (16 atoms, 576 k-points) to 1.7 min (48 atoms, 36 k-points, cell with vacuum) on 16 vCPUs (AMD EPYC), summing to 5.3 min.", "r²SCAN single point with band energies (48 atoms, 36 k-points, bands at 13 k-points, spin-polarised, cell with vacuum): 92 s on 16 vCPUs (AMD EPYC).", "Together these used 4.9 vCPU-hours.", "These runs were for 3 cuts of its faces together."]}}